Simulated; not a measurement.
{"formula": "MgNi3Al9", "space_group": "C2/m", "property": "electric field gradients and quadrupole couplings", "method": {"name": "r²SCAN", "program": "our DFT code", "known_error": "In our tests on 74 crystals, 83 quadrupole couplings of various elements lay typically 10% from the measured ones, and within 25% four times in five, though small ones can be far off."}, "notes": ["The gradients are for atoms at rest. Vzz is the tensor's principal value of largest size. A coupling is the size of eQVzz/h, for the isotope's tabulated quadrupole moment Q (Stone, IAEA, INDC(NDS)-0833, 2021). A site's number counts its element's sites in the structure's order."], "caution": "Some of these results are doubtful; see the notes after them.", "structure": {"cell": {"a": 5.017, "b": 12.315, "c": 6.562, "beta": 111.48}, "sites": [["Mg", "2a", 0, 0, 0], ["Ni", "2d", 0, 0.5, 0.5], ["Ni", "4e", 0.25, 0.25, 0], ["Al", "2c", 0, 0, 0.5], ["Al", "8j", 0.0961, 0.3883, 0.2129], ["Al", "8j", 0.1678, 0.1771, 0.3348]], "relaxed_in": "r²SCAN", "starting_structure": "a calculated one from the Alexandria database"}, "values": {"sites": {"Mg": {"Vzz_1e21_V_per_m2": -0.24, "asymmetry": 0.73, "isotope": "25Mg", "quadrupole_coupling_size_MHz": 1.15, "highest_NQR_line_MHz": 0.317}, "Ni1": {"Vzz_1e21_V_per_m2": -0.77, "asymmetry": 0.55, "isotope": "61Ni", "quadrupole_coupling_size_MHz": 3.03, "highest_NQR_line_MHz": 1.59}, "Ni2": {"Vzz_1e21_V_per_m2": -4.51, "asymmetry": 0.19, "isotope": "61Ni", "quadrupole_coupling_size_MHz": 17.6, "highest_NQR_line_MHz": 8.88}, "Al1": {"Vzz_1e21_V_per_m2": -1.02, "asymmetry": 0.88, "Vzz_axis": "towards a neighbouring Ni", "isotope": "27Al", "quadrupole_coupling_size_MHz": 3.61, "highest_NQR_line_MHz": 0.974}, "Al2": {"Vzz_1e21_V_per_m2": 2.19, "asymmetry": 0.69, "Vzz_axis": "at 88° to its shortest bond (to Ni)", "isotope": "27Al", "quadrupole_coupling_size_MHz": 7.77, "highest_NQR_line_MHz": 2.16}, "Al3": {"Vzz_1e21_V_per_m2": -1.12, "asymmetry": 0.97, "isotope": "27Al", "quadrupole_coupling_size_MHz": 3.98, "highest_NQR_line_MHz": 1.06}}}, "ground_state": {"method": "r²SCAN", "program": "our DFT code", "energy_above_hull_meV_per_atom": 54, "magnetic_order": "none"}, "notes_on_the_results": {"notes": ["By Löwdin's projections, Al1's p orbital along the axis of Vzz holds 0.83 electrons, and the two across it 0.79 each on average; Al2's p orbital along the axis of Vzz holds 0.73 electrons, and the two across it 0.86 each on average; Al3's p orbital along the axis of Vzz holds 0.83 electrons, and the two across it 0.73 each on average. These counts move charge from anions to cations, so they compare only between sites with like neighbours, and to about 0.03 electron. In our tests an imbalance of under 0.2 electron followed the gradient poorly.", "The gradient at Ni1 and Ni2 is less sure than the known error says. In our repeats of gradients over 0.3 × 10²¹ V/m² that passed our other checks, our DFT code's and VASP's sizes differed by over a quarter at 17 of 48 sites of Ni and 12 of 44 of Ir, against 4% of all others.", "At Mg, Ni1 and Ni2, a coarser mesh of k-points may change the gradient by up to a quarter, or by 0.04 × 10²¹ V/m² where it is small.", "Where the asymmetry is near 1, Vzz's sign and axis say little."]}, "run_times": {"this_property": ["Our DFT code, r²SCAN single point with electric field gradients, 2 runs (13 atoms): 11 s (480 k-points) and 21 s (1,120 k-points) on 16 vCPUs (AMD EPYC).", "Our DFT code, r²SCAN single point (13 atoms, 480 k-points): 14 s on 16 vCPUs (AMD EPYC).", "Together these used 12 vCPU-minutes."]}}